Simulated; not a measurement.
{"formula": "C14H8N6O4Pb", "space_group": "P2_12_12", "property": "band gap under pressure", "method": {"name": "r²SCAN+rVV10, from cells of slightly less and more volume with the shape and atoms relaxed, at 0 K", "program": "dft", "known_error": "In our tests of r²SCAN on nine mostly stiff crystals without moments, the gap's dE/d ln V was on average 1.0 eV from the measured one and its dE/dP 7 meV per GPa, though a soft crystal's error per GPa can be many times that."}, "notes": ["The slopes leave out spin–orbit coupling, which can change them.", "The remaining notes are on the crystal's structure and ground state.", "The gap in r²SCAN+rVV10 is typically 20 to 30% too narrow, by our tests."], "values": {"gap_slope_with_pressure_meV_per_GPa": -42.8, "gap_slope_with_log_volume_eV": 1.05, "least_direct_gap_slope_with_log_volume_eV": 1.09, "hydrostatic_bulk_modulus_GPa": 24.4}, "structure": {"cell": {"a": 11.729, "b": 15.03, "c": 3.647}, "sites": [["Pb", "2a", 0, 0, 0.1686], ["C", "4c", 0.078, 0.3842, 1.0055], ["C", "4c", 0.0795, 0.2225, 0.1431], ["C", "4c", 0.1343, 0.3047, 0.1438], ["C", "4c", 0.1943, 0.8953, 0.7457], ["C", "4c", 0.203, 0.7327, 0.5902], ["C", "4c", 0.2356, 0.1543, 0.3993], ["C", "4c", 0.2464, 0.3101, 0.2762], ["O", "4c", 0.0225, 0.6143, 0.8947], ["O", "4c", 0.0884, 0.9008, 0.643], ["N", "4c", 0.1289, 0.1488, 0.2662], ["N", "4c", 0.1443, 0.4579, 1.0032], ["N", "4c", 0.2448, 0.9657, 0.8848], ["H", "4c", -0.0058, 0.2164, 0.0307], ["H", "4c", 0.1056, 0.5171, 0.9298], ["H", "4c", 0.1166, 0.7327, 0.488], ["H", "4c", 0.2283, 0.5928, 0.4983]], "relaxed_in": "r²SCAN+rVV10", "starting_structure": "a measured one from the Crystallography Open Database"}, "ground_state": {"method": "r²SCAN+rVV10", "program": "dft", "energy_above_hull_meV_per_atom": 237, "band_gap_eV": 2.17, "band_gap_with_spin_orbit_eV": 2.1, "magnetic_order": "none"}, "notes_on_the_results": {"notes": ["With 2% less and more volume (steps of 0.02 in ln V), and the shape and atoms relaxed, the pressure changes by +0.52 and −0.46 GPa, which is a bulk modulus of 24.4 GPa. Each 1% of volume changes a by 0.19%, b by 0.00% and c by 0.81%.", "The r²SCAN+rVV10 gap changes by −22 meV when squeezed and by +20 meV when stretched, so dE/d ln V is 1.05 eV and dE/dP is −42.8 meV per GPa.", "The least direct gap changes by −23 meV when squeezed and by +21 meV when stretched, so its dE/d ln V is 1.09 eV and its dE/dP is −44.5 meV per GPa."]}, "run_times": {"this_property": ["r²SCAN+rVV10 relaxation in a fixed cell, 8 runs (66 atoms, 72 k-points): from 63 s (4 steps) to 3.7 min (8 steps) on 16 vCPUs, summing to 16 min.", "r²SCAN+rVV10 single point with band energies, 3 runs (66 atoms, bands at 30 k-points): from 27 s (20 k-points) to 47 s (12 k-points) on 16 vCPUs (Intel Xeon), summing to 1.8 min.", "Together these used 4.9 vCPU-hours."]}}